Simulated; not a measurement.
{"formula": "Zr4BiSb", "space_group": "I4mm", "property": "Mössbauer parameters", "of": {"nucleus": "121Sb"}, "method": {"name": "r²SCAN", "program": "dft", "known_error": "In our tests its isomer shifts missed 16 measured ones by 0.5 mm/s on average, and its quadrupole couplings missed 83 measured ones of various elements, three of them Sb's, by 10% in the median."}, "notes": ["The parameters are for atoms at rest. Velocities are for the γ ray of 37.13 keV. The coupling is eQVzz, for the ground level's tabulated quadrupole moment Q of −543 mb (Stone, IAEA, INDC(NDS)-0833, 2021).", "The isomer shift is against InSb, from the density at the nucleus by a straight line that is fitted to the measured shifts of 16 sites. In our tests that line put InSb itself at +0.47 mm/s, and not at zero. How well it ranks similar crystals hasn't been tested.", "Spin–orbit coupling is left out, which can move the gradients at and beside Bi and Sb. In our tests it moved some heavy elements' by next to nothing, and Bi's in Bi₂Se₃ by over half."], "structure": {"cell": {"a": 4.169, "c": 16.069}, "sites": [["Zr", "2a", 0, 0, 0], ["Zr", "2a", 0, 0, 0.3528], ["Zr", "4b", 0, 0.5, 0.1712], ["Bi", "2a", 0, 0, 0.813], ["Sb", "2a", 0, 0, 0.5352]], "relaxed_in": "r²SCAN", "starting_structure": "a calculated one from the Open Quantum Materials Database"}, "values": {"sites": {"Sb": {"isomer_shift_mm_per_s": 2.44, "quadrupole_coupling_mm_per_s": 1.31, "Vzz_1e21_V_per_m2": -3.0, "asymmetry": 0, "Vzz_axis": "along c (towards a neighbouring Zr)"}}}, "ground_state": {"method": "r²SCAN", "program": "dft", "energy_above_hull_meV_per_atom": 0, "magnetic_order": "none"}, "notes_on_the_results": {"notes": ["By Löwdin's projections, Sb's valence shell holds 1.46 s and 3.76 p electrons, of which the p orbital along the axis of Vzz holds 1.27 electrons, and the two across it 1.25 each on average. These counts move charge from anions to cations, so they compare only between sites with like neighbours, and to about 0.03 electron. In our tests an imbalance of under 0.2 electron followed the gradient poorly. In a few test crystals an s electron was worth about −19 mm/s of shift, and a p electron +1."]}, "run_times": {"this_property": ["r²SCAN single point with electric field gradients (6 atoms, 3,087 k-points): 14 s on 16 vCPUs (AMD EPYC).", "r²SCAN single point with electric field gradients (6 atoms, 1,600 k-points): 26 s on 4 vCPUs (AMD EPYC).", "r²SCAN single point (6 atoms, 675 k-points): 20 s on 4 vCPUs (AMD EPYC).", "Together these used 6.8 vCPU-minutes."]}}